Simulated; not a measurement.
{"formula": "CdZn3O4", "space_group": "Pmn2_1", "property": "electric field gradients and quadrupole couplings", "method": {"name": "r²SCAN", "program": "dft", "known_error": "In our tests on 74 crystals, 83 quadrupole couplings of various elements lay typically 10% from the measured ones, and within 25% four times in five, though small ones can be far off."}, "notes": ["The gradients are for atoms at rest. Vzz is the tensor's principal value of largest size. A coupling is the size of eQVzz/h, for the isotope's tabulated quadrupole moment Q (Stone, IAEA, INDC(NDS)-0833, 2021). A site's number counts its element's sites in the structure's order.", "The remaining notes are on the crystal's structure and ground state.", "The gap of an oxide of Zn, Cd, In or tetravalent Sn in r²SCAN is often half the real one."], "caution": "The crystal's structure or ground state is in some doubt; see the notes after the results.", "structure": {"cell": {"a": 6.656, "b": 5.757, "c": 5.339}, "sites": [["Cd", "2a", 0, 0.1636, 0], ["Zn", "2a", 0, 0.8225, 0.4986], ["Zn", "4b", 0.2485, 0.3361, 0.5005], ["O", "2a", 0, 0.1584, 0.5831], ["O", "2a", 0, 0.8025, 0.1291], ["O", "4b", 0.2325, 0.6544, 0.632]], "relaxed_in": "r²SCAN", "starting_structure": "a calculated one from the Alexandria database"}, "values": {"sites": {"Cd": {"Vzz_1e21_V_per_m2": 2.04, "asymmetry": 0.26}, "Zn1": {"Vzz_1e21_V_per_m2": -1.61, "asymmetry": 0.48, "Vzz_axis": "at 52° to its shortest bond (to O)", "isotope": "67Zn", "quadrupole_coupling_size_MHz": 4.76, "highest_NQR_line_MHz": 1.37}, "Zn2": {"Vzz_1e21_V_per_m2": 1.15, "asymmetry": 0.63, "Vzz_axis": "at 67° to its shortest bond (to O)", "isotope": "67Zn", "quadrupole_coupling_size_MHz": 3.4, "highest_NQR_line_MHz": 0.957}, "O1": {"Vzz_1e21_V_per_m2": -1.1, "asymmetry": 0.22, "isotope": "17O", "quadrupole_coupling_size_MHz": 0.684, "highest_NQR_line_MHz": 0.203}, "O2": {"Vzz_1e21_V_per_m2": 1.23, "asymmetry": 0.7, "isotope": "17O", "quadrupole_coupling_size_MHz": 0.76, "highest_NQR_line_MHz": 0.211}, "O3": {"Vzz_1e21_V_per_m2": -0.88, "asymmetry": 0.36, "isotope": "17O", "quadrupole_coupling_size_MHz": 0.543, "highest_NQR_line_MHz": 0.159}}}, "ground_state": {"method": "r²SCAN", "program": "dft", "energy_above_hull_meV_per_atom": 25, "magnetic_order": "none"}, "notes_on_the_results": {"notes": ["The remaining notes are on the crystal's structure and ground state.", "Learned potentials relaxed some other structures of this formula and put them higher, and DFT didn't calculate them, so one may still be lower."]}, "run_times": {"this_property": ["r²SCAN single point with electric field gradients (16 atoms, 200 k-points): 24 s on 4 vCPUs (AMD EPYC)."]}}